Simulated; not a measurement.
{"formula": "Zr5Al", "space_group": "Cmmm", "property": "Bader charges", "method": {"name": "r²SCAN, with Bader's analysis of the density", "program": "our DFT code", "known_error": "In our tests on over 100 crystals, our DFT code's and VASP's mean charges of an element differed by 0.01 e in the median, and by about 0.3 e at most, in perchlorates, where our DFT code's match a calculation with all the electrons."}, "notes": ["Sites are numbered by element in the order of the structure's list, and are given only where an element's atoms differ by 0.05 e or more.", "A Bader charge is not an oxidation state: in a salt it's usually smaller, and in an alloy it also counts how the atoms share the space.", "Our own script averages the atoms' charges, and gives any maximum of the density on a bond between two like atoms of a non-metal or metalloid to those atoms.", "Electrons between the atoms, as in an electride, count as an atom's unless the density has a maximum there."], "structure": {"cell": {"a": 4.429, "b": 13.423, "c": 4.409}, "sites": [["Zr", "2a", 0, 0, 0], ["Zr", "4i", 0, 0.3374, 0], ["Zr", "4j", 0, 0.1615, 0.5], ["Al", "2c", 0.5, 0, 0.5]], "relaxed_in": "r²SCAN", "starting_structure": "a calculated one from the Alexandria database"}, "values": {"mean_charges_e": {"Zr": 0.25, "Al": -1.27}, "charges_of_unlike_sites_e": {"Zr1": 0.19, "Zr2": 0.28, "Zr3": 0.26}, "mean_basin_volumes_Å3": {"Zr": 21.3, "Al": 24.7}}, "ground_state": {"method": "r²SCAN", "program": "our DFT code", "energy_above_hull_meV_per_atom": 37, "magnetic_order": "none"}, "run_times": {"this_property": ["Our DFT code, r²SCAN single point with Bader charges (6 atoms, 672 k-points): 30 s on 4 vCPUs (AMD EPYC)."]}}